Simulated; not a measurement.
{"formula": "(H3O)(HF)3F", "space_group": "P-1", "property": "orbital make-up of the electronic states", "method": {"name": "r²SCAN+rVV10, with Löwdin's projections of the states", "program": "our DFT code", "known_error": "In our tests on 61 crystals, our DFT code and VASP agreed within 0.05 eV on a centre and 1 point on a share nine times in ten, but another choice of orbitals often changes a share by 10 to 60% of itself, and typically moves a centre by 0.1 eV, or by 0.3 for an early metal's d and 0.7 for a metal's p."}, "notes": ["Our DFT code projects the states on free atoms' orbitals, made orthogonal by Löwdin's method, and our own script averages over energy, so counts and shares are approximate.", "A shell's centre is the mean energy of the middle 80% of its filled states, over all its element's atoms, and its marks are the means around their 10% and 90% points. Its count includes its share of the bonds, so a formally empty shell has one too.", "What a shell has below the lowest energy that is counted, as in the 2s bands of N, O and F, is left out, so its count can be short.", "Energies are from the valence-band top, and states are counted down to −12 eV. A shell may have gaps between its marks, so its centre is a mean and needn't be a level. Weight in a distant band can pull a mark far out, and the centre too.", "The shares of the highest filled and the lowest empty state are means over any states that are degenerate with them. Those within 0.3 eV can differ, since a flatter band nearby can outweigh that state.", "The rest of the states lies in shells that aren't named, such as most elements' outer s, or in no orbital, as between the atoms.", "The remaining notes are on the crystal's structure and ground state.", "In a crystal of molecules, the gap in r²SCAN+rVV10 was typically 35 to 45% narrower than by G₀W₀ in our tests."], "values": {"filled_shells": {"O 2p": {"electrons_per_atom": 4.9, "centre_eV": -3.78, "lower_mark_eV": -6.6, "upper_mark_eV": -0.4}, "H 1s": {"electrons_per_atom": 0.3, "centre_eV": -5.77, "lower_mark_eV": -6.6, "upper_mark_eV": -3.6}, "F 2p": {"electrons_per_atom": 5.6, "centre_eV": -1.45, "lower_mark_eV": -5.1, "upper_mark_eV": -0.3}}, "shares_within_0.3_eV_of_the_valence_band_top_percent": {"F 2p": 85, "O 2p": 14}, "shares_within_0.3_eV_of_the_conduction_band_bottom_percent": {"H 1s": 68, "F 2p": 2, "O 2p": 1, "the rest": 29}, "shares_of_the_highest_filled_state_percent": {"F 2p": 95, "O 2p": 5}, "shares_of_the_lowest_empty_state_percent": {"H 1s": 68, "F 2p": 2, "O 2p": 1, "the rest": 29}}, "structure": {"cell": {"a": 5.374, "b": 6.049, "c": 6.731, "alpha": 101.04, "beta": 114.83, "gamma": 106.97}, "sites": [["O", "2i", 0.1044, 0.1596, 0.3952], ["H", "2i", 0.0737, 0.2713, 0.503], ["H", "2i", 0.0994, 0.9739, 0.74], ["H", "2i", 0.1044, 0.6794, 0.2479], ["H", "2i", 0.2246, 0.2583, 0.3363], ["H", "2i", 0.3774, 0.8117, 0.104], ["H", "2i", 0.4138, 0.3113, 0.1152], ["F", "2i", 0.03, 0.5964, 0.3351], ["F", "2i", 0.1966, 0.8152, 0.1173], ["F", "2i", 0.3849, 0.1792, 0.9118], ["F", "2i", 0.4288, 0.4046, 0.2618]], "relaxed_in": "r²SCAN+rVV10", "starting_structure": "a calculated one from the Materials Project"}, "ground_state": {"method": "r²SCAN+rVV10", "program": "our DFT code", "energy_above_hull_meV_per_atom": 0, "magnetic_order": "none"}, "run_times": {"this_property": ["Our DFT code, r²SCAN+rVV10 single point with density of states (22 atoms, 5×5×5 k-mesh, 1,320-point k-mesh for the density of states): 40 s on 16 vCPUs (AMD EPYC)."]}}